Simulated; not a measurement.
{"formula": "TlNp6O18", "space_group": "P1", "property": "Mössbauer parameters", "of": {"nucleus": "237Np"}, "method": {"name": "r²SCAN", "program": "dft", "known_error": "In our tests its isomer shifts missed 6 measured ones by 6 mm/s on average, of a range of 92."}, "notes": ["The parameters are for atoms at rest. They are calculated with harder PAW data than usual. Velocities are for the γ ray of 59.54 keV. They are calculated without the U, on the structure and in the magnetic order that r²SCAN+U gave. The coupling is eQVzz, for the ground level's tabulated quadrupole moment Q of +3886 mb (Stone, IAEA, INDC(NDS)-0833, 2021). A site's number counts its element's sites in the structure's order.", "The isomer shift is against NpAl₂, from the density at the nucleus by a straight line that is fitted to the measured shifts of 6 sites. So few sites, of which only one is in a metal, make the known error itself unsure. The one of Np(VI) was missed by 16 mm/s when it was left out of the fit. We haven't compared this nucleus's calculated couplings with measured ones.", "Spin–orbit coupling is left out, which can move the gradients at and beside Tl and Np. In our tests it moved some heavy elements' by next to nothing, and Bi's in Bi₂Se₃ by over half.", "The gradients are those of the magnetic state, whose order, uneven filling of the orbitals or slight distortion can give a site a gradient or an asymmetry that the structure's symmetry forbids.", "The remaining notes are on the crystal's structure and ground state.", "The ground state's moments on neptunium are the spins alone, without the orbital moments that spin–orbit coupling brings. The real moments on neptunium, and their order, may be quite different, or they may vanish.", "With spin–orbit coupling a gap in r²SCAN+U is usually too narrow, so it needn't be nearer the real one than the gap without.", "r²SCAN+U can choose the wrong magnetic order, or give one to a crystal that really has none."], "caution": "The crystal's structure or ground state is in some doubt; see the notes after the results.", "structure": {"cell": {"a": 8.019, "b": 8.03, "c": 8.165, "alpha": 91.87, "beta": 90.29, "gamma": 59.75}, "sites": [["Tl", "1a", 0.0092, -0.0602, 0.0298], ["Np", "1a", 0.4809, 0.0386, 0.7525], ["Np", "1a", 0.4826, 0.0381, 0.2525], ["Np", "1a", 0.4804, 0.5395, 0.2558], ["Np", "1a", 0.4805, 0.54, 0.7556], ["Np", "1a", 0.9805, 0.5403, 0.7563], ["Np", "1a", 0.9809, 0.5368, 0.2562], ["O", "1a", 0.1914, 0.6072, 0.8038], ["O", "1a", 0.1647, 0.2791, 0.7135], ["O", "1a", 0.2027, 0.6206, 0.2105], ["O", "1a", 0.2043, 0.2474, 0.2899], ["O", "1a", 0.3944, 0.8033, 0.7919], ["O", "1a", 0.3995, 0.856, 0.2204], ["O", "1a", 0.4242, 0.5836, 0.4888], ["O", "1a", 0.447, 0.1026, 0.9772], ["O", "1a", 0.5174, -0.0275, 0.5286], ["O", "1a", 0.5348, 0.4954, 0.0219], ["O", "1a", 0.5635, 0.2207, 0.2796], ["O", "1a", 0.5626, 0.2785, 0.7229], ["O", "1a", 0.7501, 0.4696, 0.2954], ["O", "1a", 0.7665, 0.8305, 0.2108], ["O", "1a", 0.7651, 0.4826, 0.7192], ["O", "1a", 0.799, 0.8055, 0.8033], ["O", "1a", 0.9792, 0.595, 0.48], ["O", "1a", 0.983, 0.481, 0.0313]], "relaxed_in": "r²SCAN+U (U = 1 eV on Np)", "starting_structure": "a guess, made by putting other elements into another crystal's structure, and relaxing or resizing it with learned potentials"}, "values": {"sites": {"Np1": {"isomer_shift_mm_per_s": -28, "quadrupole_coupling_mm_per_s": null}, "Np2": {"isomer_shift_mm_per_s": -56, "quadrupole_coupling_mm_per_s": null}, "Np3": {"isomer_shift_mm_per_s": -56, "quadrupole_coupling_mm_per_s": null}, "Np4": {"isomer_shift_mm_per_s": -57, "quadrupole_coupling_mm_per_s": null}, "Np5": {"isomer_shift_mm_per_s": -56, "quadrupole_coupling_mm_per_s": null}, "Np6": {"isomer_shift_mm_per_s": -57, "quadrupole_coupling_mm_per_s": null}}, "mean_isomer_shift_mm_per_s": -52}, "ground_state": {"method": "r²SCAN+U", "program": "dft", "energy_above_hull_meV_per_atom": 16, "magnetic_order": "ferrimagnetic"}, "notes_on_the_results": {"notes": ["At Np1 the calculation gives a quadrupole coupling eQVzz of +75.49 mm/s, from Vzz = +38.6 towards a neighbouring O and η = 0.53, with Vzz in 10²¹ V/m².", "At Np2 the calculation gives a quadrupole coupling eQVzz of +73.57 mm/s, from Vzz = +37.6 towards a neighbouring O and η = 0.55, with Vzz in 10²¹ V/m².", "At Np3 the calculation gives a quadrupole coupling eQVzz of −16.90 mm/s, from Vzz = −8.63 towards a neighbouring O and η = 0.88, with Vzz in 10²¹ V/m².", "At Np4 the calculation gives a quadrupole coupling eQVzz of +106.67 mm/s, from Vzz = +54.5 towards a neighbouring O and η = 0.26, with Vzz in 10²¹ V/m².", "At Np5 the calculation gives a quadrupole coupling eQVzz of +67.19 mm/s, from Vzz = +34.3 towards a neighbouring O and η = 0.71, with Vzz in 10²¹ V/m².", "At Np6 the calculation gives a quadrupole coupling eQVzz of +103.16 mm/s, from Vzz = +52.7 towards a neighbouring O and η = 0.28, with Vzz in 10²¹ V/m².", "No quadrupole coupling is given as a value, since the f shell may be partly filled, and this calculation can't be relied on for which of its orbitals are filled.", "No hyperfine field is given, since at Np it usually comes mostly from the 5f electrons' orbital moment, which needs spin–orbit coupling.", "The remaining notes are on the crystal's structure and ground state.", "The crystal's relaxation moved far from the starting structure.", "The electrons with a U may settle in several states, and this is the lowest that a search found in this cell."]}, "run_times": {"this_property": ["r²SCAN single point, 2 runs (25 atoms, spin-polarised): 80 s (3×3×3 k-mesh) and 6.3 min (120 k-points) on 16 vCPUs (Intel Xeon).", "r²SCAN single point with electric field gradients (25 atoms, 120 k-points, spin-polarised, 800 eV cutoff): 17 min on 16 vCPUs (Intel Xeon).", "Together these used 6.6 vCPU-hours."]}}